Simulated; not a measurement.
{"formula": "Ba3Al3P5", "space_group": "R-3c", "property": "Seebeck coefficient against doping and temperature", "of": {"carriers": "electrons"}, "method": {"name": "Boltzmann equation at a constant relaxation time, on HSE06's bands without spin–orbit coupling, as our own script fitted them to its levels and r²SCAN's", "program": "The DFT code and BoltzTraP2 26.3.1", "known_error": "In our only tests with gaps over 1 eV in r²SCAN, on three oxides and TiCoSb, whose gaps reach 2.2 eV, it fell short of all 14 measured coefficients, typically by a third. Those tests were with spin–orbit coupling."}, "notes": ["BoltzTraP2 interpolated the bands from 57 k-points that symmetry leaves distinct, and misses further points near the edges by about 5 meV.", "Each mass is that of one parabolic band with as many electrons and the same conductivity or Seebeck coefficient.", "The values without an axis are for grains of all orientations side by side.", "While one sign of carrier conducts, the coefficient depends on how the relaxation time changes with energy, and not on its length. The second set of values has scattering in proportion to the density of states, which in doped crystals missed measurements by more, nearly always falling short, and sometimes had the wrong sign.", "The highest power factor is sought among the dopings of 10¹⁷ to 10²¹ per cm³ that give the coefficient the carriers' own sign, and leave the Fermi level within 0.5 eV of the gap.", "Doping only moves the Fermi level in the static crystal's bands, which is crude at 10²¹ per cm³. Phonon drag and polarons are left out, and whether the crystal can be so doped or so heated isn't calculated.", "The remaining notes are on the crystal's structure and ground state.", "The gap in r²SCAN+rVV10 is typically 20 to 30% too narrow, by our tests."], "values": {"net_doping_per_cm3": [1e+18, 1e+19, 1e+20, 1e+21], "seebeck_coefficient_microvolt_per_K": {"300 K": [-608, -410, -214, -39], "600 K": [-672, -474, -276, -87], "900 K": [-712, -514, -316, -124]}, "seebeck_coefficient_with_scattering_by_density_of_states_microvolt_per_K": {"300 K": [-563, -365, -171, -26], "600 K": [-638, -440, -243, -62], "900 K": [-682, -483, -286, -95]}, "seebeck_coefficient_by_axis_microvolt_per_K": {"a": {"300 K": [-602, -404, -206, -36], "600 K": [-668, -469, -272, -88], "900 K": [-711, -513, -315, -127]}, "c": {"300 K": [-616, -418, -224, -42], "600 K": [-677, -479, -281, -85], "900 K": [-713, -515, -317, -122]}}, "conductivity_over_relaxation_time_1e18_per_ohm_m_s": {"300 K": [0.014, 0.14, 1.4, 7.7], "600 K": [0.0093, 0.093, 0.89, 6.1], "900 K": [0.0067, 0.066, 0.65, 4.9]}, "conductivity_over_relaxation_time_by_axis_1e18_per_ohm_m_s": {"a": {"300 K": [0.012, 0.12, 1.1, 5.7], "600 K": [0.0075, 0.075, 0.71, 4.7], "900 K": [0.0053, 0.053, 0.51, 3.9]}, "c": {"300 K": [0.019, 0.19, 1.8, 12], "600 K": [0.013, 0.13, 1.2, 8.9], "900 K": [0.0094, 0.094, 0.91, 7.0]}}, "fermi_level_above_the_conduction_band_bottom_eV": {"300 K": [-0.13, -0.07, 0.0, 0.1], "600 K": [-0.31, -0.19, -0.07, 0.09], "900 K": [-0.51, -0.34, -0.15, 0.06]}, "conductivity_mass_in_electron_masses": {"300 K": [2.0, 2.0, 2.1, 3.7], "600 K": [3.0, 3.0, 3.2, 4.6], "900 K": [4.2, 4.2, 4.4, 5.7]}, "seebeck_mass_in_electron_masses": {"300 K": [2.4, 2.4, 2.3, 1.3], "600 K": [2.0, 2.0, 1.9, 1.5], "900 K": [1.8, 1.8, 1.8, 1.6]}, "highest_power_factor_over_relaxation_time_1e10_W_per_m_K2_s": {"300 K": 6.4, "600 K": 8.2, "900 K": 9.2}, "doping_at_that_power_factor_per_cm3": {"300 K": 2e+20, "600 K": 3e+20, "900 K": 4e+20}, "seebeck_coefficient_at_that_power_factor_microvolt_per_K": {"300 K": -179, "600 K": -188, "900 K": -192}, "gap_of_these_bands_eV": 2.12}, "structure": {"cell": {"a": 14.593, "c": 29.032}, "sites": [["Ba", "6a", 0, 0, 0.25], ["Ba", "12c", 0, 0, 0.1006], ["Ba", "36f", 0.0231, 0.473, 0.3262], ["Al", "18e", 0.2704, 0, 0.25], ["Al", "36f", 0.0311, 0.4763, 0.0485], ["P", "18e", 0.6347, 0, 0.25], ["P", "36f", 0.0416, 0.2269, 0.9303], ["P", "36f", 0.0634, 0.2018, 0.3116]], "relaxed_in": "r²SCAN+rVV10", "starting_structure": "a measured one from the Crystallography Open Database"}, "ground_state": {"method": "r²SCAN+rVV10", "program": "dft", "energy_above_hull_meV_per_atom": 0, "magnetic_order": "none"}, "notes_on_the_results": {"notes": ["The bands are r²SCAN's, corrected by a fit to HSE06's own levels at 32 k-points. Near the edges the fit misses a point that is left out of it by about 2 meV, on average.", "The bands have a gap of 2.12 eV, against a gap of 1.75 eV in r²SCAN.", "Within 0.3 eV of their bottom, the conduction bands have minima at Γ (one valley, shared by 2 bands), at Γ (one valley, 0.17 eV higher), at the zone-boundary point k = (0.5, 0, 0.5) (3 valleys, 0.18 eV higher), at the zone-boundary point k = (0, 0, 1.5) (one valley, 0.26 eV higher) and further off at other points. Here k is in the reciprocal axes of the conventional cell. Valleys with a barrier of under 15 meV between them count as one.", "These bands leave out spin–orbit coupling, which in so large a cell could need more than the 108 GiB of memory that we gave a run. It would change the coefficient wherever it splits or moves a band's edge, and may well split the electrons', which several bands share. In the DFT code's r²SCAN, the bands have a gap of 1.75 eV with it, and a gap of 1.75 eV without."]}, "run_times": {"this_property": ["r²SCAN single point, 2 runs (66 atoms): 12 s (9 k-points) and 22 s (3×3×3 k-mesh) on 16 vCPUs (AMD EPYC).", "r²SCAN single point with band energies, 2 runs (66 atoms, 9 k-points): 44 s (bands at 25 k-points) and 55 s (bands at 32 k-points) on 16 vCPUs (AMD EPYC).", "r²SCAN single point with band energies, 4 runs (66 atoms, 9 k-points): from 13 s (bands at 2 k-points) to 1.7 min (bands at 49 k-points) on 16 vCPUs (Intel Xeon), summing to 3.4 min.", "Gaussian-process model of a hybrid's correction to the bands, 3 runs: 1 to 3 s each on 4 vCPUs (AMD EPYC), summing to 6 s.", "HSE06 single point with band energies, 5 runs (66 atoms, 4 k-points, bands at 6 k-points, light settings): 85 s to 2.4 min each on 32 vCPUs (Intel Xeon), summing to 9.0 min.", "BoltzTraP2, band interpolation and Boltzmann transport (66 atoms, 48 bands, 57 irreducible k-points): 5 s on 4 vCPUs (AMD EPYC).", "BoltzTraP2, band interpolation and search for valleys (66 atoms, 48 bands, 57 irreducible k-points): 3 s on 4 vCPUs (AMD EPYC).", "Together these used 6.3 vCPU-hours."]}}